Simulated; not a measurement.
{"material": "amorphous SiO₂/largely crystalline HfO₂ with an oxide layer of 50% Rb and 50% Ta", "family": "dipole layers between amorphous silica and largely crystalline hafnia", "design": {"dopant": "Rb", "codopant": "Ta", "share": 50}, "added_cations_1e14_per_cm2": {"Rb": 3.63, "Ta": 3.63}, "method": "Learned potentials made this structure. NEP89 quenched the two films, and PET-MAD relaxed them, and then, with every mass set to 25 u, melted the middle of the stack at 5000 K, held it at 3200 K for 4.5 ps, cooled it to 1400 K in 9 ps and then to 100 K, and relaxed it. r²SCAN at 500 eV (PAW, Γ point, dipole correction) then relaxed it for up to 12 steps, towards 0.12 eV/Å. Atoms tagged 0 stayed where the potentials put them, and those tagged 2 moved as one body. The undoped stacks' and crystalline oxides' values were calculated beforehand in the DFT code, with the same PAW files. A threshold shift is the vacuum step of a blank, which is the same stack with a layer of HfO₂, less this stack's.", "check_against_measurements": "This method missed its check: for six elements, differences between mean shifts were 0.32 V off, where 0.25 was allowed and predicting no change gives 0.44. That supports a large change's direction, and not its size. The other quantities are unchecked. No measured shift was compared for Rb.", "limits": "There is no silicon channel, gate metal or fixed charge, and the layer was put at the interface by hand. The potentials have no explicit long-range electrostatics. PET-MAD's energies favour large dipoles more than r²SCAN's do, so it probably exaggerates differences between layers. The slab's free faces can set its gap. The melt's height is fixed by an assumed volume for each oxide, which the added thickness mostly repeats.", "note": "This is one small glass. Its step scatters from glass to glass by 0.6 to 1.2 V, depending on the layer, so only the mean of many is a prediction. A state's shares are as the DFT code divides it among the atoms, and another division would give other shares.", "zero_of_the_shifts": "The blank only adds HfO₂ to HfO₂, which should shift nothing, yet its vacuum step lies 0.26 ± 0.05 V from that of the stack with no layer, for an unknown cause. So the zero of these shifts is unsure by about that much, and those from the blank were mostly more negative than the measured ones.", "threshold_shift_of_all_cells_V": {"mean": -1.18, "standard_error": 0.084, "cells": 128, "mean_from_the_stack_with_no_layer": -0.916}, "r2SCAN": {"vacuum_step_hafnia_less_silica_eV": -0.329, "slab_gap_eV": 4.298, "highest_filled_state_shares": {"O": 0.93, "Si": 0.06, "Hf": 0.0, "Ta": 0.0, "Rb": 0.01}, "lowest_empty_state_shares": {"O": 0.37, "Si": 0.01, "Hf": 0.12, "Ta": 0.5, "Rb": 0.0}, "threshold_shift_V": -0.816, "largest_force_left_eV_per_angstrom": 0.067, "dopants": {"Rb": {"effective_coordination_number": 5.77, "oxygen_bond_angstrom": 2.913, "share_of_its_oxygens_on_Si": 0.64, "share_of_its_oxygens_on_Hf": 0.4}, "Ta": {"effective_coordination_number": 4.82, "oxygen_bond_angstrom": 1.935, "share_of_its_oxygens_on_Si": 0.11, "share_of_its_oxygens_on_Hf": 0.79}}, "Si_O_Si_bridges": 45, "oxygens_on_one_Si": 6, "O_O_bonds": 0}, "structure_from_the_learned_potentials": {"cell_angstrom": [10.5, 10.5, 30.0], "elements": "O O O O O O O O O Si O O Si Si O Si Si Si O O O O O O O Si O O O O O Si O O O O O O O O O O Si Si Si O Si O O O Si O O O Si Si O O Si Si Si O Si O Si Si O O Si O Si Si O Hf O O Hf Hf Hf O O Hf Hf O O O O Hf O O O O Hf Hf Hf Hf Hf O O O O Hf Hf O O O Hf O Hf O O O Hf Hf O O Hf O O Hf O Hf O O O Hf Hf O O O O O O Hf O O O O O O O O O O Ta O Rb O Ta O Ta O Rb O O O O Ta O Rb Rb O O O", "tags": "01101110110101000101001000100111001000011100110111111101000100000100111121112212122111121122111111222112222212221121222222121221111122122212111111111111111111111111", "positions_angstrom": [[2.528, 2.356, 7.976], [1.492, 10.086, 9.509], [9.712, 10.42, 10.976], [9.384, 2.866, 5.703], [2.114, 2.43, 12.548], [10.499, 4.035, 12.042], [8.774, 10.436, 14.092], [5.701, 1.542, 8.361], [3.766, 2.237, 10.333], [1.475, 7.338, 10.11], [9.777, 0.232, 5.973], [1.215, 5.906, 10.78], [1.121, 2.605, 8.75], [8.815, 1.516, 13.813], [4.651, 5.591, 5.433], [5.046, 5.304, 8.588], [5.757, 1.38, 6.748], [10.365, 9.645, 9.807], [10.267, 6.33, 7.789], [7.376, 1.896, 13.128], [6.161, 8.542, 8.091], [0.676, 4.146, 8.593], [7.525, 8.299, 13.06], [8.3, 8.687, 6.421], [2.06, 7.514, 8.574], [2.782, 2.344, 6.357], [3.024, 0.152, 11.628], [6.246, 7.569, 5.648], [6.214, 5.723, 7.556], [0.016, 8.038, 10.138], [2.464, 8.202, 11.063], [10.24, 5.487, 11.396], [2.756, 3.814, 5.67], [6.211, 10.37, 6.274], [6.212, 1.842, 10.838], [10.495, 1.789, 7.909], [9.468, 9.701, 8.427], [2.093, 6.323, 6.264], [4.251, 1.66, 6.135], [4.168, 9.373, 9.527], [0.876, 2.237, 10.32], [6.328, 8.343, 10.676], [6.706, 8.83, 6.594], [8.045, 3.649, 6.29], [2.808, 9.648, 10.369], [4.636, 1.857, 12.88], [3.29, 5.213, 6.252], [5.942, 10.209, 12.419], [10.105, 1.727, 12.839], [4.774, 6.674, 9.428], [3.382, 1.729, 11.841], [5.552, 3.975, 9.361], [5.0, 7.621, 12.848], [9.687, 6.413, 12.564], [1.117, 7.121, 7.303], [6.089, 1.305, 12.369], [1.428, 1.684, 5.709], [7.371, 4.934, 5.461], [9.78, 4.975, 8.555], [0.623, 2.58, 11.916], [6.162, 5.963, 5.95], [6.855, 2.518, 6.313], [9.676, 9.382, 6.857], [8.59, 4.231, 7.73], [10.389, 1.69, 6.277], [5.327, 8.212, 9.417], [3.717, 4.89, 7.782], [0.492, 8.458, 6.611], [6.139, 8.609, 12.253], [9.275, 5.236, 10.07], [5.238, 2.425, 9.675], [7.924, 9.134, 14.468], [3.674, 9.139, 24.567], [8.338, 6.34, 14.134], [2.459, 3.07, 19.586], [4.68, 4.703, 14.648], [1.925, 2.738, 24.136], [1.926, 7.987, 24.134], [0.178, 4.251, 19.225], [7.177, 6.698, 24.503], [0.199, 5.531, 20.937], [3.674, 5.323, 23.036], [5.426, 7.986, 24.135], [8.985, 2.237, 15.22], [8.832, 3.033, 18.681], [4.349, 4.827, 11.774], [7.277, 2.709, 20.612], [0.179, 0.073, 23.036], [0.092, 7.984, 20.18], [3.759, 4.242, 17.255], [0.173, 3.889, 24.56], [5.424, 9.453, 22.747], [1.798, 1.288, 20.413], [5.522, 1.501, 20.481], [5.429, 6.97, 20.346], [8.963, 1.496, 20.314], [5.381, 5.222, 16.442], [9.185, 5.117, 15.338], [0.176, 6.699, 24.503], [3.677, 1.449, 24.509], [1.926, 4.202, 22.745], [7.144, 9.605, 19.086], [9.002, 3.627, 16.6], [8.928, 9.457, 22.743], [1.928, 1.476, 22.555], [8.929, 6.728, 22.548], [8.925, 2.736, 24.129], [0.176, 9.14, 24.56], [7.15, 4.22, 19.284], [7.173, 3.887, 24.556], [5.422, 1.474, 22.549], [7.177, 1.447, 24.5], [9.026, 6.868, 20.481], [1.86, 7.106, 20.298], [5.425, 6.725, 22.551], [2.415, 0.339, 18.735], [5.424, 2.737, 24.13], [8.925, 4.206, 22.741], [8.931, 1.477, 22.547], [0.175, 5.322, 23.034], [1.928, 6.724, 22.551], [7.176, 0.071, 23.034], [0.155, 0.249, 20.936], [3.676, 3.89, 24.562], [3.784, 5.589, 20.79], [7.174, 5.322, 23.034], [3.676, 0.072, 23.04], [8.942, 5.501, 18.998], [7.082, 5.535, 20.889], [7.418, 8.557, 17.396], [1.903, 5.541, 18.975], [5.48, 5.605, 18.778], [1.928, 9.451, 22.743], [8.927, 7.989, 24.131], [7.158, 0.227, 20.939], [3.675, 6.697, 24.506], [0.176, 1.448, 24.506], [5.423, 4.204, 22.74], [7.322, 8.017, 20.353], [7.176, 9.138, 24.56], [8.691, 0.261, 18.817], [6.987, 5.37, 12.934], [6.612, 6.684, 15.468], [5.128, 3.22, 19.492], [3.569, 9.339, 18.658], [2.242, 8.102, 18.43], [0.482, 9.088, 13.085], [4.391, 6.924, 16.564], [5.759, 8.277, 16.544], [4.237, 9.527, 16.837], [3.624, 4.435, 19.114], [6.482, 9.459, 15.131], [8.491, 1.872, 9.676], [0.338, 3.939, 17.269], [3.667, 8.223, 20.481], [5.348, 8.243, 18.677], [0.164, 2.661, 20.408], [5.162, 5.654, 13.078], [5.485, 0.294, 18.9], [1.493, 6.34, 16.297], [3.752, 1.698, 16.028], [8.992, 8.067, 15.014], [3.696, 0.614, 20.965], [7.015, 4.139, 17.134]]}, "structure_after_r2SCAN": {"cell_angstrom": [10.5, 10.5, 30.0], "elements": "O O O O O O O O O Si O O Si Si O Si Si Si O O O O O O O Si O O O O O Si O O O O O O O O O O Si Si Si O Si O O O Si O O O Si Si O O Si Si Si O Si O Si Si O O Si O Si Si O Hf O O Hf Hf Hf O O Hf Hf O O O O Hf O O O O Hf Hf Hf Hf Hf O O O O Hf Hf O O O Hf O Hf O O O Hf Hf O O Hf O O Hf O Hf O O O Hf Hf O O O O O O Hf O O O O O O O O O O Ta O Rb O Ta O Ta O Rb O O O O Ta O Rb Rb O O O", "tags": "01101110110101000101001000100111001000011100110111111101000100000100111121112212122111121122111111222112222212221121222222121221111122122212111111111111111111111111", "positions_angstrom": [[2.528, 2.356, 7.976], [1.505, 10.074, 9.518], [9.712, 10.428, 10.965], [9.384, 2.866, 5.703], [2.192, 2.454, 12.547], [10.565, 4.025, 12.022], [8.885, 10.442, 14.129], [5.701, 1.542, 8.361], [3.808, 2.24, 10.351], [1.495, 7.344, 10.108], [9.777, 0.232, 5.973], [1.275, 5.883, 10.716], [1.121, 2.605, 8.75], [8.908, 1.509, 13.809], [4.651, 5.591, 5.433], [5.046, 5.304, 8.588], [5.757, 1.38, 6.748], [10.368, 9.643, 9.807], [10.267, 6.33, 7.789], [7.461, 1.852, 13.112], [6.161, 8.542, 8.091], [0.676, 4.146, 8.593], [7.722, 8.301, 12.998], [8.3, 8.687, 6.421], [2.06, 7.514, 8.574], [2.782, 2.344, 6.357], [3.04, 0.154, 11.631], [6.246, 7.569, 5.648], [6.214, 5.723, 7.556], [0.035, 8.039, 10.138], [2.484, 8.2, 11.068], [10.321, 5.481, 11.381], [2.756, 3.814, 5.67], [6.211, 10.37, 6.274], [6.249, 1.796, 10.835], [10.495, 1.789, 7.909], [9.468, 9.701, 8.427], [2.093, 6.323, 6.264], [4.251, 1.66, 6.135], [4.196, 9.366, 9.554], [0.932, 2.226, 10.318], [6.39, 8.317, 10.665], [6.706, 8.83, 6.594], [8.045, 3.649, 6.29], [2.827, 9.647, 10.378], [4.705, 1.796, 12.89], [3.29, 5.213, 6.252], [6.022, 10.156, 12.432], [10.186, 1.709, 12.815], [4.78, 6.673, 9.43], [3.452, 1.72, 11.858], [5.571, 3.966, 9.338], [5.228, 7.512, 12.888], [9.886, 6.438, 12.565], [1.117, 7.121, 7.303], [6.157, 1.254, 12.374], [1.428, 1.684, 5.709], [7.371, 4.934, 5.461], [9.78, 4.975, 8.555], [0.703, 2.577, 11.914], [6.162, 5.963, 5.95], [6.855, 2.518, 6.313], [9.676, 9.382, 6.857], [8.59, 4.231, 7.73], [10.389, 1.69, 6.277], [5.356, 8.206, 9.436], [3.717, 4.89, 7.782], [0.492, 8.458, 6.611], [6.291, 8.562, 12.261], [9.306, 5.235, 10.082], [5.275, 2.418, 9.688], [8.091, 9.084, 14.432], [4.199, 8.965, 24.612], [8.644, 6.275, 14.22], [3.018, 2.918, 19.667], [5.004, 4.649, 14.726], [2.45, 2.564, 24.182], [2.45, 7.813, 24.18], [0.664, 4.124, 19.213], [7.702, 6.524, 24.548], [0.71, 5.341, 20.971], [4.199, 5.149, 23.082], [5.95, 7.812, 24.18], [9.144, 2.287, 15.178], [9.306, 2.924, 18.694], [4.702, 4.691, 11.869], [7.803, 2.558, 20.655], [0.703, -0.1, 23.081], [0.62, 7.819, 20.302], [4.246, 4.099, 17.324], [0.698, 3.715, 24.606], [5.949, 9.28, 22.792], [2.286, 1.168, 20.473], [6.072, 1.369, 20.532], [5.954, 6.841, 20.415], [9.482, 1.342, 20.349], [5.814, 5.133, 16.488], [9.618, 5.129, 15.418], [0.701, 6.525, 24.548], [4.201, 1.275, 24.554], [2.45, 4.028, 22.79], [7.671, 9.475, 19.105], [9.421, 3.589, 16.621], [9.452, 9.283, 22.788], [2.452, 1.302, 22.6], [9.453, 6.554, 22.594], [9.45, 2.562, 24.175], [0.701, 8.967, 24.606], [7.636, 4.08, 19.326], [7.697, 3.713, 24.601], [5.947, 1.3, 22.594], [7.701, 1.273, 24.545], [9.555, 6.703, 20.533], [2.39, 6.935, 20.396], [5.95, 6.551, 22.597], [2.793, 0.248, 18.777], [5.948, 2.563, 24.175], [9.449, 4.032, 22.787], [9.456, 1.304, 22.592], [0.699, 5.148, 23.08], [2.452, 6.55, 22.597], [7.7, -0.103, 23.079], [0.661, 0.118, 20.987], [4.2, 3.716, 24.608], [4.284, 5.442, 20.853], [7.699, 5.149, 23.08], [4.2, -0.102, 23.086], [9.475, 5.388, 18.992], [7.615, 5.379, 20.927], [7.765, 8.538, 17.347], [2.411, 5.402, 19.012], [5.958, 5.494, 18.839], [2.453, 9.277, 22.788], [9.451, 7.815, 24.176], [7.68, 0.071, 20.981], [4.2, 6.524, 24.552], [0.7, 1.274, 24.552], [5.948, 4.03, 22.786], [7.865, 7.856, 20.337], [7.7, 8.965, 24.605], [9.229, 0.112, 18.853], [7.336, 5.256, 12.995], [6.955, 6.576, 15.475], [5.663, 3.1, 19.572], [4.072, 9.327, 18.989], [2.792, 8.045, 18.657], [0.61, 9.124, 13.081], [4.786, 6.82, 16.698], [6.035, 8.261, 16.648], [4.612, 9.494, 17.069], [4.143, 4.308, 19.18], [6.646, 9.33, 15.113], [8.576, 2.026, 9.846], [0.819, 3.764, 17.247], [4.206, 8.065, 20.679], [5.801, 8.154, 18.801], [0.673, 2.518, 20.376], [5.513, 5.559, 13.151], [6.041, 0.198, 18.951], [1.983, 6.319, 16.389], [3.28, 1.668, 16.389], [9.222, 8.069, 14.952], [4.218, 0.301, 20.905], [7.471, 4.078, 17.18]]}, "run_times": ["melt and quench of 2 cells with the learned potential PET-MAD, 64 runs (164 atoms): 2,657 to 6,683 s each on 4 vCPUs (AMD EPYC, Intel Xeon).", "r²SCAN relaxation, 128 runs (164 atoms): 102 to 1,099 s each on 16 vCPUs (AMD EPYC, Intel Xeon).", "HSE06 single point, 4 runs (164 atoms): 450 to 1,037 s each on 16 vCPUs (AMD EPYC, Intel Xeon)."]}